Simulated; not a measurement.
{"material": "α-In₂Se₃ (fourfold side down) on α-In₂Se₃ (fourfold side up), antiparallel, at +2% biaxial strain", "series": ["α-In₂Se₃ (fourfold side down) on α-In₂Se₃ (fourfold side up), antiparallel: the biaxial strain changes"], "method": "Plane-wave PAW DFT in VASP, with static nuclei and a dipole correction, for a free-standing stack. It's relaxed in r²SCAN+rVV10 at 380 eV and 9×9 k-points, and again in each of rev-vdW-DF2, optB86b-vdW and LDA, on that method's own lattice. The lattice is the lone layer's, with the stated strain (positive is tensile). HSE06-D3(BJ) gives single points on the r²SCAN+rVV10 structures, at 350 eV and 6×6 k-points. Levels are generalised Kohn–Sham ones, on the mesh and the lines of symmetry, or for HSE06 on its mesh and at the main method's edges and valleys. Spin–orbit coupling is left out unless it's named, and starts with spin were tried in r²SCAN+rVV10. Each layer's type of structure is assumed, and it may never have been made in that form. The whole upper layer is shifted along the cell's long diagonal, and at each shift only its mean place in the plane is held. Each stacking keeps its symmetry, which in the hollows is threefold. Barriers and stresses are read from a Fourier series through those energies and slopes. Real bilayers switch by moving their walls, so the barrier gives no coercive field. The FFT grids are set by hand, so that compared runs share them, and VASP warns wherever one is under its accurate size.", "definitions": "In the eclipsed stacking the facing anions lie over each other, and the hollow ones are a third and two thirds of the cell's long diagonal from it. A stacking's letters are its planes' sites from the bottom, with capitals for the anions and a space between layers. Two layers are parallel if the sites run the same way from the first plane of each to its second. The binding energy is against the layers alone on the same lattice, per area of one interface, and a spacing is between the facing planes of atoms. The potential's step is the electrostatic potential in the vacuum above less that below, and so is positive where the dipole points up. An electron's vacuum level is that much higher below than above. The polarisation is the dipole per area, which is ε₀ times the step. The moved electrons are those that cross the middle of a gap as the layers are put together.", "known_errors": ["Against measurements, r²SCAN+rVV10's mean absolute error, as a share of their mean, is 16% for the steps of BN's and four dichalcogenides' parallel stacks of 2 to 6 layers (chiefly Wang et al., arXiv:2108.07659, and Cao et al., arXiv:2407.20303; 14 values, mostly too low; 18% in changes between like cases, with 13 of 16 the right way; mark met); 2.8% for a BN bilayer's steps up to 1.7 GPa (arXiv:2609.30491; 5 values, mostly too high; 13% in changes between like cases, with 10 of 10 the right way; mark met); 6% for the splittings at K between the layers of WSe₂ (2 values; 36% in changes between like cases, with 1 of 1 the right way; mark met); 7% for bilayers' shear modes (10 values, mostly too low; 29% in changes between like cases, with 4 of 4 the right way; mark met); 6% for their breathing modes (7 values, mostly too low; 48% in changes between like cases, with 5 of 5 the right way; mark met); 51% for a shear wall's width in WS₂ (Weston et al., arXiv:1911.12664, who don't define it; 1 value, too high; mark missed); 0.3% for hexagonal layers' lattice constants, against their bulk crystals' (11 values, mostly too high; 2.2% in changes between like cases, with 53 of 53 the right way; mark met); 1.6% for the distances between layers' middles, against their bulk crystals' (13 values, mostly too high; 3.4% in changes between like cases, with 67 of 67 the right way; mark met). The marks are our own, and were set beforehand.", "Barriers and binding energies weren't checked against measurements. In an early sample of these bilayers, the bridge's energy differs from the RPA's by 6% (40 cases, and 30% at worst) in r²SCAN+rVV10, and by 77% (40 cases, mostly above, and 124% at worst) in HSE06-D3(BJ). Neither the RPA nor HSE06-D3(BJ) has its own spacings, on which that energy depends steeply.", "The LDA has no long-range dispersion. Its binding energies in an early sample of bilayers differ from r²SCAN+rVV10's by 34% (144 cases, mostly below, and 50% at worst).", "In an early sample, Quantum ESPRESSO differs from VASP by 7% (47 cases, mostly below, and at worst −9.9 against +1.9 mV) in the step, and 11% (56 cases, mostly below, and 18% at worst) in the bridge's energy. Each such percentage is the sum of the differences' sizes over the sum of the values'. A later case can differ by more than the sample's worst.", "A Janus layer's own step differs between the codes through Quantum ESPRESSO's potentials, which were made for PBE. In one MoSSe layer its step is 11% under VASP's with PseudoDojo's and 5% over with SG15's, while harder potentials move VASP's by under 2%.", "Band edges and gaps weren't checked against measurements. These methods' gaps, HSE06's included, are usually under a free layer's quasiparticle gap.", "Sliding needn't be the easiest way out of a hollow, since a layer of this type can also change into its β form. "], "doubts": ["Some of these results are doubtful; see the notes after them."], "layers_from_the_bottom": [{"layer": "α-In₂Se₃ (fourfold side up)", "structure": "of α-In₂Se₃'s type", "r²SCAN+rVV10": {"own_lattice_constant_A": 4.028, "strain_percent": 2.0, "size_of_its_own_step_V": 1.325}}, {"layer": "α-In₂Se₃ (fourfold side down)", "structure": "of α-In₂Se₃'s type", "r²SCAN+rVV10": {"own_lattice_constant_A": 4.028, "strain_percent": 2.0, "size_of_its_own_step_V": 1.325}}], "symmetry": "The two hollow stackings are each other's mirror images, with the same energy and opposite dipoles. So only the first is listed, and the bridge and the eclipsed stacking have no vertical dipole.", "lattice_constant_A": {"r²SCAN+rVV10": 4.108, "rev-vdW-DF2": 4.138, "optB86b-vdW": 4.128, "LDA": 4.061}, "binding_energy_in_the_lower_hollow_meV_per_A2": {"r²SCAN+rVV10": 15.03, "LDA": 10.59}, "stackings": {"first hollow": {"sites": "AcBbA BcCaB", "spacing_A": {"r²SCAN+rVV10": 3.085, "rev-vdW-DF2": 3.001, "optB86b-vdW": 2.995, "LDA": 2.838}, "potential's_step_mV": {"r²SCAN+rVV10": 10.1, "rev-vdW-DF2": 0.5, "optB86b-vdW": 0.4, "LDA": 0.3, "HSE06-D3(BJ)": 12.8}, "upward_force_left_on_the_upper_layer_eV_per_A_per_cell": {"HSE06-D3(BJ)": -0.088}, "electrons_moved_up_1e12_per_cm2": {"r²SCAN+rVV10": [0.2]}, "rise_of_the_mean_potential_at_the_atoms_between_the_layers_mV": {"r²SCAN+rVV10": 9.1, "rev-vdW-DF2": -0.4, "rev-vdW-DF2 with spin–orbit coupling": -0.3, "optB86b-vdW": -0.3, "LDA": -2.0, "HSE06": 12.2}, "shear_mode_of_rigid_layers_per_cm": {"r²SCAN+rVV10": 12.7, "optB86b-vdW": 12.6, "LDA": 14.0}, "breathing_mode_of_rigid_layers_per_cm": {"r²SCAN+rVV10": 21.4, "rev-vdW-DF2": 20.8, "optB86b-vdW": 21.1, "LDA": 23.0}, "gap_eV": {"r²SCAN+rVV10": 0.853, "rev-vdW-DF2": 0.419, "rev-vdW-DF2 with spin–orbit coupling": 0.416, "optB86b-vdW": 0.452, "LDA": 0.434, "HSE06": 1.195}, "valence_and_conduction_edges_against_the_vacuum_above_eV": {"r²SCAN+rVV10": [-6.797, -5.944], "rev-vdW-DF2": [-6.569, -6.15], "rev-vdW-DF2 with spin–orbit coupling": [-6.548, -6.132], "optB86b-vdW": [-6.536, -6.084], "LDA": [-6.592, -6.157], "HSE06": [-7.046, -5.851]}, "their_places": {"r²SCAN+rVV10": ["0.35 of the way from Γ to M, with 93% and 7% on the layers from the bottom", "Γ, with 47% and 53% on the layers from the bottom"], "rev-vdW-DF2 with spin–orbit coupling": ["0.36 of the way from Γ to M, with 49% and 51% on the layers from the bottom", "Γ, with 47% and 53% on the layers from the bottom"], "HSE06": ["0.35 of the way from Γ to M, with 96% and 4% on the layers from the bottom", "Γ, with 47% and 53% on the layers from the bottom"]}}, "bridge": {"sites": "midway between the hollows", "energy_over_the_first_hollow_meV_per_cell": {"r²SCAN+rVV10": 23.16, "LDA": 25.73, "HSE06-D3(BJ)": 35.21}, "spacing_A": {"r²SCAN+rVV10": 3.244, "LDA": 3.009}, "upward_force_left_on_the_upper_layer_eV_per_A_per_cell": {"HSE06-D3(BJ)": -0.087}}, "eclipsed": {"sites": "AcBbA AbBcA", "energy_over_the_first_hollow_meV_per_cell": {"r²SCAN+rVV10": 101.3, "LDA": 97.54, "HSE06-D3(BJ)": 157.95}, "spacing_A": {"r²SCAN+rVV10": 3.933, "rev-vdW-DF2": 3.841, "optB86b-vdW": 3.832, "LDA": 3.755}, "upward_force_left_on_the_upper_layer_eV_per_A_per_cell": {"HSE06-D3(BJ)": -0.076}}}, "sliding_between_the_hollows": {"change_in_the_step_from_the_first_to_the_second_mV": {"r²SCAN+rVV10": -20.1, "rev-vdW-DF2": -0.9, "optB86b-vdW": -0.7, "LDA": -0.7, "HSE06-D3(BJ)": -25.6}, "half_the_change_in_polarisation_pC_per_m": {"r²SCAN+rVV10": 0.089, "rev-vdW-DF2": 0.004, "optB86b-vdW": 0.003, "LDA": 0.003, "HSE06-D3(BJ)": 0.113}, "methods_agree_on_that_change's_sign": "too small to tell in some", "barrier_from_the_lower_hollow_meV_per_cell": {"r²SCAN+rVV10": 23.16, "LDA": 25.73}, "barrier_from_the_lower_hollow_meV_per_A2": {"r²SCAN+rVV10": 1.585, "LDA": 1.801}, "largest_shear_stress_out_of_the_lower_hollow_MPa": {"r²SCAN+rVV10": 338.0, "LDA": 387.0}}, "lone_wall_between_opposite_domains": {"model": "These are worked out from each method's sliding curve and the layer's stiffness, by the continuum Frenkel–Kontorova model of two flat sheets that share the strain, and not from a cell with a wall in it. A shear wall runs along the slip, and a tensile one across it. The width is the slip over its steepest gradient.", "layer's_C11_and_C12_N_per_m": {"r²SCAN+rVV10": [66.6, 24.5], "rev-vdW-DF2": [57.4, 21.7], "optB86b-vdW": [58.5, 22.1], "LDA": [63.7, 23.2]}, "shear_wall's_energy_eV_per_nm": {"r²SCAN+rVV10": 0.695, "optB86b-vdW": 0.65, "LDA": 0.726}, "shear_wall's_width_nm": {"r²SCAN+rVV10": 3.41, "optB86b-vdW": 3.14, "LDA": 3.1}, "tensile_wall's_energy_eV_per_nm": {"r²SCAN+rVV10": 1.237, "optB86b-vdW": 1.165, "LDA": 1.287}, "tensile_wall's_width_nm": {"r²SCAN+rVV10": 6.07, "optB86b-vdW": 5.63, "LDA": 5.51}}, "r²SCAN+rVV10_along_the_long_diagonal": {"shift_from_the_eclipsed_stacking_A": [0.0, 1.186, 2.372, 2.965, 3.558], "energy_meV_per_cell": [101.3, 58.13, 0.0, 11.8, 23.16], "spacing_A": [3.933, 3.393, 3.085, 3.152, 3.244], "potential's_step_mV": [0.0, -11.8, 10.1, 7.8, 0.0]}, "r²SCAN+rVV10_structure_in_the_first_hollow": {"cell_A": [[3.5578, -2.0541, 0.0], [3.5578, 2.0541, 0.0], [0.0, 0.0, 31.0]], "fractional_positions": {"Se": "0.0000 0.0000 0.2358; 0.3333 0.3333 0.3306; 0.0000 0.0000 0.4503; 0.3333 0.3333 0.5498; 0.6667 0.6667 0.6694; 0.3333 0.3333 0.7642", "In": "0.6667 0.6667 0.2770; 0.3333 0.3333 0.4117; 0.6667 0.6667 0.5883; 0.0000 0.0000 0.7230"}}, "notes_on_the_results": {"doubts": ["A layer's own planes slip into another stacking at these shifts from the eclipsed one, with these energies a cell over the first hollow: in optB86b-vdW at 1.2 Å (+16 meV). Holding its mean place shears it, which can set that off. Those points are left out below, and where one lies between the hollows no barrier, stress or wall is given. In the hollows the layers may keep their form only by symmetry."]}, "run_times": ["r²SCAN+rVV10 relaxation in VASP, 4 runs (5 atoms): 115 to 255 s each on 8 vCPUs (AMD EPYC, Intel Xeon).", "r²SCAN+rVV10 relaxation in VASP, 9 runs (5 to 10 atoms): 306 to 1,850 s each on 16 vCPUs (AMD EPYC, Intel Xeon).", "r²SCAN+rVV10 single point and bands in VASP (10 atoms): 576 s on 16 vCPUs (AMD EPYC).", "r²SCAN+rVV10 single points in VASP (10 atoms): 733 s on 16 vCPUs (AMD EPYC).", "rev-vdW-DF2 relaxation in VASP, 7 runs (5 to 10 atoms): 66 to 1,081 s each on 8 vCPUs (AMD EPYC, Intel Xeon).", "rev-vdW-DF2 relaxation in VASP, 3 runs (10 atoms): 664 to 1,126 s each on 16 vCPUs (AMD EPYC, Intel Xeon).", "rev-vdW-DF2 single point and bands in VASP (10 atoms): 138 s on 16 vCPUs (AMD EPYC).", "rev-vdW-DF2 single point and bands with spin–orbit coupling in VASP (10 atoms): 599 s on 32 vCPUs (AMD EPYC).", "rev-vdW-DF2 single points in VASP (10 atoms): 441 s on 8 vCPUs (AMD EPYC).", "optB86b-vdW relaxation in VASP, 7 runs (5 to 10 atoms): 110 to 623 s each on 8 vCPUs (AMD EPYC, Intel Xeon).", "optB86b-vdW relaxation in VASP, 4 runs (10 atoms): 276 to 1,910 s each on 16 vCPUs (AMD EPYC, Intel Xeon).", "optB86b-vdW single point and bands in VASP (10 atoms): 174 s on 16 vCPUs (AMD EPYC).", "optB86b-vdW single points in VASP (10 atoms): 496 s on 8 vCPUs (Intel Xeon).", "LDA relaxation in VASP, 7 runs (5 to 10 atoms): 55 to 235 s each on 8 vCPUs (AMD EPYC, Intel Xeon).", "LDA relaxation in VASP, 3 runs (10 atoms): 178 to 360 s each on 16 vCPUs (AMD EPYC).", "LDA single point and bands in VASP (10 atoms): 311 s on 16 vCPUs (AMD EPYC).", "LDA single points in VASP (10 atoms): 439 s on 8 vCPUs (AMD EPYC).", "HSE06-D3(BJ) single point in VASP, 3 runs (10 atoms): 602 to 2,215 s each on 32 vCPUs (AMD EPYC).", "r²SCAN+rVV10 single points with spin in VASP (10 atoms): 909 s on 16 vCPUs (AMD EPYC).", "r²SCAN+rVV10 single points of the layers, together and alone, in VASP (10 atoms): 367 s on 16 vCPUs (AMD EPYC)."]}